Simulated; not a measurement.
{"formula": "Ba2PdZn5", "space_group": "Cmcm", "property": "relaxed structure and formation energy", "method": {"name": "r²SCAN", "program": "dft", "known_error": "On alloys and other crystals with few anions or none in our tests, it missed measured formation enthalpies by 0.05 eV per atom and volumes by 1.5% on average. Its competing phases and elements may have used any of our builds. Put on one zero, their energies agreed within 0.13 meV per atom in nine of ten, but about one magnetic run in fifty ended in another state."}, "notes": ["A learned potential took the relaxation's first steps, and DFT finished it. No distortion of lower symmetry was looked for, except any that an order of spins or orbitals brings, so the crystal may be unstable against one.", "The hull is built from a list of measured and predicted phases of these elements, in the same method. Most of those were relaxed by a learned potential and then loosely by DFT, which in a few left the potential's cell as it was.", "In our tests the cohesive energies of 22 transition metals missed by 0.4 eV per atom on average, and a compound carries its elements' errors in proportion.", "The states at the Fermi level are averaged over about 0.1 eV.", "A label such as Ba1 counts that element's sites, in the structure's order.", "The formation energy is relative to bcc Ba, fcc Pd (ferromagnetic in r²SCAN, unlike the real metal; the moments lower that metal by about 10 meV per Pd atom) and hcp Zn.", "Our list of phases has no other structure of this formula, so none was compared."], "values": {"formation_energy_eV_per_atom": -0.277, "energy_above_hull_meV_per_atom": 88, "cohesive_energy_eV_per_atom": 2.22, "band_gap_eV": 0.0, "states_at_fermi_level_per_eV_per_atom": 0.41, "unenhanced_sommerfeld_coefficient_mJ_per_K2_per_mol_of_atoms": 0.96, "density_g_per_cm3": 6.36, "volume_Å3_per_atom": 23.12, "magnetic_order": "none", "dimensions_of_bonding": 3, "is_polar": false, "nearest_neighbours_Å": {"Zn–Zn": 2.55, "Pd–Zn": 2.62, "Ba–Pd": 3.26, "Ba–Zn": 3.29}, "neighbours": {"Ba1": "10 Zn (2 at 3.30, 4 at 3.52 and 4 at 3.65 Å) and 4 Pd at 3.50 Å", "Ba2": "2 Pd at 3.26 Å and 13 Zn at 3.29 to 3.51 Å", "Pd": "3 Zn (1 at 2.62 and 2 at 2.70 Å) and 6 Ba (2 at 3.26 and 4 at 3.50 Å)", "Zn1": "1 Pd at 2.62 Å, 6 Zn (2 at 2.66 and 4 at 3.13 Å) and 5 Ba (1 at 3.51 and 4 at 3.65 Å)", "Zn2": "6 Zn at 2.55 to 3.13 Å and 4 Ba (2 at 3.29, 1 at 3.30 and 1 at 3.40 Å)", "Zn3": "4 Zn (1 at 2.66, 2 at 2.68 and 1 at 2.82 Å), 1 Pd at 2.70 Å and 5 Ba (2 at 3.34, 1 at 3.44 and 2 at 3.52 Å)"}, "lowest_mixture_of_other_formulas": [{"formula": "BaZn5", "space_group": "Cmcm", "share_of_atoms": 0.6, "formation_energy_eV_per_atom": -0.26, "structure_is_from": "the Materials Project"}, {"formula": "BaPdZn", "space_group": "P6_3/mmc", "share_of_atoms": 0.3, "formation_energy_eV_per_atom": -0.546, "structure_is_from": "OQMD"}, {"formula": "Ba2PdZn", "space_group": "R3m", "share_of_atoms": 0.1, "formation_energy_eV_per_atom": -0.456, "structure_is_from": "OQMD"}], "energy_above_that_mixture_meV_per_atom": 88}, "structure": {"cell": {"a": 4.727, "b": 16.764, "c": 9.338}, "sites": [["Ba", "4a", 0, 0, 0], ["Ba", "4c", 0, 0.1994, 0.25], ["Pd", "4c", 0, 0.5651, 0.25], ["Zn", "4c", 0, 0.4091, 0.25], ["Zn", "8f", 0, 0.1867, 0.6133], ["Zn", "8f", 0, 0.3446, 0.5103]], "relaxed_in": "r²SCAN", "before_relaxation": {"source": "a calculated one from the Alexandria database", "space_group": "Cmcm", "cell": {"a": 4.8, "b": 17.07, "c": 9.401}, "sites": [["Ba", "4a", 0, 0, 0], ["Ba", "4c", 0, 0.2012, 0.25], ["Pd", "4c", 0, 0.5654, 0.25], ["Zn", "4c", 0, 0.411, 0.25], ["Zn", "8f", 0, 0.1872, 0.6115], ["Zn", "8f", 0, 0.346, 0.5131]]}}, "notes_on_the_results": {"notes": ["No lower state came from starting with parallel spins."]}, "run_times": {"relaxation_and_ground_state": ["The learned potential PET-MAD, first guess at the structure, which DFT may not use (16 atoms): 11 s on 4 vCPUs (Intel Xeon).", "r²SCAN single point, 2 runs (16 atoms): 18 s (120 k-points, light settings) and 48 s (45 k-points, spin-polarised) on 4 vCPUs (Intel Xeon).", "r²SCAN single point, 3 runs (16 atoms): from 11 s (120 k-points, spin-polarised, light settings) to 25 s (270 k-points) on 16 vCPUs, summing to 50 s.", "r²SCAN relaxation (16 atoms, 120 k-points, 6 steps): 13 s on 16 vCPUs (AMD EPYC).", "r²SCAN single point with band energies (16 atoms, 144 k-points, bands at 142 k-points): 61 s on 16 vCPUs (AMD EPYC).", "Together these used 38 vCPU-minutes."]}}